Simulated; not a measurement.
{"formula": "Ti3Au4Sn4", "space_group": "I-42m", "property": "relaxed structure and formation energy", "method": {"name": "r²SCAN", "program": "our DFT code", "known_error": "On alloys and other crystals with few anions or none in our tests, it missed measured formation enthalpies by 0.05 eV per atom and volumes by 1.5% on average. Its competing phases and elements may have used any of our builds. Put on one zero, their energies agreed within 0.13 meV per atom in nine of ten, but about one magnetic run in fifty ended in another state."}, "notes": ["A learned potential took the relaxation's first steps, and DFT finished it. No distortion of lower symmetry was looked for, except any that an order of spins or orbitals brings, so the crystal may be unstable against one.", "The values with spin–orbit coupling rest on a further run, with no atom moved. All the others leave it out. In our tests on six compounds, our DFT code and VASP differed by 0.01 eV per atom on average in the coupling's effect on the formation energy.", "The hull is built from a list of measured and predicted phases of these elements, in the same method. Most of those were relaxed by a learned potential and then loosely by DFT, which in a few left the potential's cell as it was.", "In our tests the cohesive energies of 22 transition metals missed by 0.4 eV per atom on average, and a compound carries its elements' errors in proportion.", "A label such as Ti1 counts that element's sites, in the structure's order.", "The formation energy is relative to ω-Ti (lower in r²SCAN than its usual form), fcc Au and grey Sn.", "Our list of phases has no other structure of this formula, so none was compared.", "In an intermetallic compound, boride, carbide or silicide of a transition metal, the gap in r²SCAN can be too wide as well as too narrow."], "caution": "Some of these results are doubtful; see the notes after them.", "values": {"formation_energy_eV_per_atom": -0.349, "energy_above_hull_meV_per_atom": 0, "cohesive_energy_eV_per_atom": 4.06, "band_gap_eV": 0.46, "gap_is_direct": false, "least_direct_gap_eV": 0.93, "density_g_per_cm3": 9.42, "volume_Å3_per_atom": 22.53, "magnetic_order": "none", "formation_energy_with_spin_orbit_eV_per_atom": -0.385, "band_gap_with_spin_orbit_eV": 0.42, "least_direct_gap_with_spin_orbit_eV": 0.83, "dimensions_of_bonding": 3, "is_polar": false, "nearest_neighbours_Å": {"Ti–Au": 2.63, "Au–Sn": 2.69}, "neighbours": {"Ti1": "4 Au at 2.63 Å and 6 Sn (4 at 3.14 and 2 at 3.37 Å)", "Ti2": "4 Au at 2.70 Å and 6 Sn (2 at 3.14 and 4 at 3.15 Å)", "Au": "3 Ti (1 at 2.63 and 2 at 2.70 Å) and 4 Sn (1 at 2.69, 1 at 2.72 and 2 at 2.75 Å)", "Sn1": "4 Au at 2.75 Å and 4 Ti at 3.14 Å", "Sn2": "4 Au (2 at 2.69 and 2 at 2.72 Å) and 5 Ti (4 at 3.15 and 1 at 3.37 Å)"}, "lowest_mixture_of_other_formulas": [{"formula": "TiAu2", "space_group": "Cmcm", "share_of_atoms": 0.545, "formation_energy_eV_per_atom": -0.489, "structure_is_from": "our own calculations"}, {"formula": "Ti2Sn3", "space_group": "Cmce", "share_of_atoms": 0.227, "formation_energy_eV_per_atom": -0.303, "structure_is_from": "the Materials Project"}, {"formula": "Sn", "share_of_atoms": 0.227}], "energy_above_that_mixture_meV_per_atom": -13}, "structure": {"cell": {"a": 6.283, "c": 12.554}, "sites": [["Ti", "2a", 0, 0, 0], ["Ti", "4d", 0, 0.5, 0.25], ["Au", "8i", 0.2337, 0.2337, 0.1288], ["Sn", "4c", 0, 0.5, 0], ["Sn", "4e", 0, 0, 0.2687]], "relaxed_in": "r²SCAN", "before_relaxation": {"source": "a calculated one from the Open Quantum Materials Database", "space_group": "I-42m", "cell": {"a": 6.316, "c": 12.655}, "sites": [["Ti", "2a", 0, 0, 0], ["Ti", "4d", 0, 0.5, 0.25], ["Au", "8i", 0.2343, 0.2343, 0.1282], ["Sn", "4c", 0, 0.5, 0], ["Sn", "4e", 0, 0, 0.2681]]}}, "notes_on_the_results": {"notes": ["With a gap as narrow as this crystal's, r²SCAN can put the wrong valley lowest, as it does in Ge.", "No moments survive from a start with parallel spins.", "The band gap is indirect, from the zone-boundary point k = (0.5, 0.5, 0) to the zone-boundary point k = (0, 0, 1). The least direct gap lies at Γ. Here k is in the reciprocal axes of the conventional cell."]}, "run_times": {"relaxation_and_ground_state": ["The learned potential PET-MAD, first guess at the structure, which DFT may not use (11 atoms): 14 s on 4 vCPUs (Intel Xeon).", "Our DFT code, r²SCAN single point, 4 runs (11 atoms): from 15 s (75 k-points) to 30 s (6×6×6 k-mesh) on 4 vCPUs (Intel Xeon), summing to 85 s.", "Our DFT code, r²SCAN relaxation (11 atoms, 75 k-points, 5 steps): 21 s on 4 vCPUs (Intel Xeon).", "Our DFT code, r²SCAN single point with band energies, 2 runs (11 atoms, 5×5×5 k-mesh): 27 s (bands at 18 k-points) and 50 s (bands at 63 k-points) on 4 vCPUs (Intel Xeon).", "Our DFT code, r²SCAN+SOC single point with band energies (11 atoms, 75 k-points, bands at 9 k-points): 14 s on 16 vCPUs (AMD EPYC).", "Together these used 17 vCPU-minutes."]}}